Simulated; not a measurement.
{"formula": "Ce2AcPt4", "space_group": "Immm", "property": "magnetic ground state among collinear orders", "method": {"name": "r²SCAN", "program": "dft", "known_error": "On compounds of Ce, Yb and the actinides in our tests, it told rightly whether a magnet has a net moment or is an antiferromagnet in 29 of 41, and gave moments to 30 of 43 that have no magnetic order."}, "notes": ["The moments are spins alone, and a site's is that within a sphere whose radius is about 0.4 of its atom's shortest bond.", "The values with spin–orbit coupling rest on a further run, with no atom moved and the spins started along c. All the others leave it out. A small change in Ce's spin doesn't show that the coupling matters little.", "r²SCAN leaves the 4f electron of trivalent Ce at the Fermi level, which can make an insulator a metal. A partly filled 4f shell has several states in r²SCAN, and a calculation can end in one that is up to 0.1 eV per atom above the lowest.", "r²SCAN can give a metal moments that are too large, or that the real one lacks, and can choose the wrong order.", "The moment on Ce is the spin alone, without the orbital moment, which opposes the spin and is usually larger."], "caution": "Some of these results are doubtful; see the notes after them.", "structure": {"cell": {"a": 4.008, "b": 4.289, "c": 19.654}, "sites": [["Ce", "4i", 0, 0, 0.3149], ["Ac", "2b", 0, 0.5, 0.5], ["Pt", "4i", 0, 0, 0.1633], ["Pt", "4j", 0.5, 0, 0.4311]], "relaxed_in": "r²SCAN", "starting_structure": "a calculated one from the Alexandria database"}, "values": {"magnetic_order": "antiferromagnetic", "kind_of_order_is_decided_in_this_method": false, "net_moment_μB_per_formula_unit": 0.0, "site_moments_μB": {"Ce": [0.79, -0.79]}, "with_spin_orbit": {"sizes_of_spin_moments_μB": {"Ce": 0.7}}, "without_it_on_the_same_k_points": {"sizes_of_spin_moments_μB": {"Ce": 0.79}}, "list_of_orders": [{"order": "the ground state's order (spins opposed in half of the Ce–Ce pairs at 3.89 Å, none at 4.00 Å, all at 4.28 Å and none at 7.30 Å)", "energy_meV_per_magnetic_atom": -1.8}, {"order": "parallel spins", "energy_meV_per_magnetic_atom": 0}, {"order": "spins opposed in half of the Ce–Ce pairs at 3.89 Å, all at 4.00 Å, none at 4.28 Å and none at 7.30 Å", "energy_meV_per_magnetic_atom": 0.2}, {"order": "spins opposed in half of the Ce–Ce pairs at 3.89 Å, none at 4.00 Å, all at 4.28 Å and all at 7.30 Å", "energy_meV_per_magnetic_atom": 0.5}, {"order": "spins opposed in all of the Ce–Ce pairs at 3.89 Å, none at 4.00 Å, none at 4.28 Å and none at 7.30 Å", "energy_meV_per_magnetic_atom": 5.3}]}, "ground_state": {"method": "r²SCAN", "program": "dft", "energy_above_hull_meV_per_atom": 0}, "notes_on_the_results": {"notes": ["By their coarse meshes of k-points, the list's energies can be several meV off.", "The magnetic order is undecided, since the lowest states are too close to rank with confidence. One of them has a net moment of 1.7 μB per formula unit, and the values are for another. Spins are opposed in half of the Ce–Ce pairs at 3.89 Å and in none at 4.01 Å. The spins form (011) layers 1.6 to 2.6 Å apart, two up and two down.", "This is the lowest state found from 12 collinear starts. The list's distances and energies, per Ce, are from rougher runs with fewer k-points, on the structure relaxed from parallel spins. With the two compared states relaxed and with the full k-points, this state lies 1.9 meV per Ce below parallel spins. The list leaves out further states, from +0.7 up."]}}